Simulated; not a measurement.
{"formula": "Cu2FeO4", "space_group": "I4_1/amd", "property": "magnetic ground state among collinear orders", "method": {"name": "r²SCAN+U (U = 3 eV on Cu and 2.5 eV on Fe)", "program": "dft", "known_error": "On oxides and halides with a U in our tests, it told rightly whether a magnet has a net moment or is an antiferromagnet in 158 of 184, missed measured ordered moments by 0.3 μB on average, and gave an order to 10 of 11 that really have none. Its competing phases and elements may have used any of our builds. Put on one zero, their energies agreed within 0.13 meV per atom in nine of ten, but about one magnetic run in fifty ended in another state."}, "notes": ["The moments are spins alone, and a site's is that within a sphere whose radius is about 0.4 of its atom's shortest bond."], "caution": "Some of these results are doubtful; see the notes after them.", "values": {"magnetic_order": "ferrimagnetic", "kind_of_order_is_decided_in_this_method": true, "net_moment_μB_per_formula_unit": 4.0, "magnetisation_T": 0.61, "site_moments_μB": {"Cu": -0.4, "Fe": 3.75, "O": 0.13}, "spin_polarisation_at_fermi_level_percent": -99, "whole_band_gap_of_the_insulating_spin_eV": 1.47, "list_of_orders": [{"order": "the ground state's order (spins opposed in none of the Cu–Cu pairs at 2.77 Å, none at 3.17 Å, all of the Cu–Fe pairs at 3.34 Å and none of the Fe–Fe pairs at 3.73 Å)", "energy_meV_per_magnetic_atom": -46}, {"order": "spins opposed in none of the Cu–Cu pairs at 2.77 Å, none at 3.17 Å, half of the Cu–Fe pairs at 3.34 Å and all of the Fe–Fe pairs at 3.73 Å", "energy_meV_per_magnetic_atom": -28}, {"order": "spins opposed in none of the Cu–Cu pairs at 2.77 Å, all at 3.17 Å, half of the Cu–Fe pairs at 3.34 Å and none of the Fe–Fe pairs at 3.73 Å", "energy_meV_per_magnetic_atom": -28}, {"order": "spins opposed in all of the Cu–Cu pairs at 2.77 Å, half at 3.17 Å, half of the Cu–Fe pairs at 3.34 Å and all of the Fe–Fe pairs at 3.73 Å", "energy_meV_per_magnetic_atom": -9.7}, {"order": "parallel spins (0.5 μB on Cu)", "energy_meV_per_magnetic_atom": 0}]}, "structure": {"origin_choice": 2, "cell": {"a": 5.53, "c": 10.047}, "sites": [["Cu", "8c", 0, 0, 0], ["Fe", "4b", 0, 0.25, 0.375], ["O", "16h", 0, 0.0185, 0.742]], "relaxed_in": "r²SCAN+U (U = 3 eV on Cu and 2.5 eV on Fe)", "starting_structure": "a calculated one from the Alexandria database"}, "ground_state": {"method": "r²SCAN+U", "program": "dft", "energy_above_hull_meV_per_atom": 100}, "notes_on_the_results": {"notes": ["By their coarse meshes of k-points, the list's energies can be several meV off.", "The polarisation is averaged over about 0.1 eV, and is negative since it favours the minority spin.", "Spins are parallel out to 3.18 Å, and opposed in all of the Cu–Fe pairs at 3.34 Å and in none of the Fe–Fe pairs at 3.74 Å.", "This is the lowest state found from 18 collinear starts. The list's distances and energies, per Cu or Fe atom, are from rougher runs with fewer k-points, on the structure relaxed from parallel spins. With the two compared states relaxed and with the full k-points, this state lies 46 meV per Cu or Fe atom below parallel spins. The list leaves out further states, from −26 up.", "The electrons with a U may settle in several states, and this is the lowest that a search found in this cell.", "It is a half-metal, with its gap in the majority spin.", "The crystal comes out as a metal with its U, which suits insulators: a U favours moments, and an order of charges or orbitals that would open a gap can be missed."]}}